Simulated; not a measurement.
{"formula": "Tl3V2Cl7", "space_group": "Cmmm", "property": "relaxed structure and formation energy", "method": {"name": "r²SCAN+U+rVV10 (U = 1 eV on V)", "program": "our DFT code", "known_error": "On oxides and halides with a U in our tests, it missed measured formation enthalpies by 0.03 eV per atom and volumes by 2% on average. Its competing phases and elements may have used any of our builds. Put on one zero, their energies agreed within 0.13 meV per atom in nine of ten, but about one magnetic run in fifty ended in another state."}, "notes": ["A learned potential took the relaxation's first steps, and DFT finished it. No distortion of lower symmetry was looked for, except any that an order of spins or orbitals brings, so the crystal may be unstable against one.", "The values with spin–orbit coupling rest on a further run, with no atom moved and the spins started along c. All the others leave it out. In our tests on six compounds, our DFT code and VASP differed by 0.01 eV per atom on average in the coupling's effect on the formation energy.", "The hull is built from a list of measured and predicted phases of these elements, in the same method. Most of those were relaxed by a learned potential and then loosely by DFT, which in a few left the potential's cell as it was.", "The energies of the metals with a U, and of O₂, F₂ and Cl₂, each have a shift that is fitted to measured formation enthalpies.", "A label such as Tl1 counts that element's sites, in the structure's order.", "The formation energy is relative to hcp Tl, V's fitted energy and Cl₂'s fitted energy.", "Our list of phases has no other structure of this formula, so none was compared.", "Its gap is called direct or indirect in the zone of the magnetic cell, which is twice as large as the crystal's primitive cell and folds its bands.", "In our tests on five chlorides and bromides, the gap in r²SCAN with a U was up to 1.5 eV too narrow.", "With spin–orbit coupling a gap in r²SCAN+U+rVV10 is usually too narrow, so it needn't be nearer the real one than the gap without.", "r²SCAN+U+rVV10 can choose the wrong magnetic order, or give one to a crystal that really has none."], "values": {"formation_energy_eV_per_atom": -1.378, "energy_above_hull_meV_per_atom": 32, "band_gap_eV": 2.22, "gap_is_direct": false, "least_direct_gap_eV": 2.24, "density_g_per_cm3": 5.36, "volume_Å3_per_atom": 24.86, "magnetic_order": "antiferromagnetic", "kind_of_order_is_decided_in_this_method": true, "net_moment_μB_per_formula_unit": 0.0, "formation_energy_with_spin_orbit_eV_per_atom": -1.33, "band_gap_with_spin_orbit_eV": 1.98, "dimensions_of_bonding": 3, "is_polar": false, "nearest_neighbours_Å": {"V–Cl": 2.44, "Tl–Cl": 3.32}, "neighbours": {"Tl1": "12 Cl (4 at 3.45, 4 at 3.47 and 4 at 3.49 Å) [TlCl₁₂ cuboctahedron]", "Tl2": "10 Cl at 3.32 to 3.65 Å", "V": "6 Cl (3 at 2.44, 2 at 2.48 and 1 at 2.51 Å) [VCl₆ octahedron]", "Cl1, Cl2 and Cl3": "2 V at 2.44 to 2.51 Å (177 to 180° apart) and 4 Tl at 3.32 to 3.49 Å", "Cl4": "1 V at 2.44 Å and 6 Tl (4 at 3.48 and 2 at 3.65 Å)"}, "shortest_distances_of_other_pairs_Å": {"Tl–Tl": 3.86}, "lowest_mixture_of_other_formulas": [{"formula": "TlVCl3", "space_group": "Pnma", "share_of_atoms": 0.833, "formation_energy_eV_per_atom": -1.459, "structure_is_by_analogy": true}, {"formula": "TlCl", "space_group": "Pm-3m", "share_of_atoms": 0.167, "formation_energy_eV_per_atom": -1.158, "structure_is_from": "the Materials Project"}], "energy_above_that_mixture_meV_per_atom": 32}, "structure": {"cell": {"a": 4.951, "b": 24.746, "c": 4.87}, "sites": [["Tl", "2a", 0, 0, 0], ["Tl", "4i", 0, 0.1902, 0], ["V", "4j", 0, 0.3986, 0.5], ["Cl", "2c", 0.5, 0, 0.5], ["Cl", "4i", 0, 0.4005, 0], ["Cl", "4j", 0, 0.0989, 0.5], ["Cl", "4j", 0, 0.3001, 0.5]], "relaxed_in": "r²SCAN+U+rVV10 (U = 1 eV on V)", "before_relaxation": {"source": "a calculated one from the Alexandria database", "space_group": "Cmmm", "cell": {"a": 4.98, "b": 25.778, "c": 4.931}, "sites": [["Tl", "2a", 0, 0, 0], ["Tl", "4i", 0, 0.1827, 0], ["V", "4j", 0, 0.4001, 0.5], ["Cl", "2c", 0.5, 0, 0.5], ["Cl", "4i", 0, 0.4049, 0], ["Cl", "4j", 0, 0.0949, 0.5], ["Cl", "4j", 0, 0.3064, 0.5]]}}, "notes_on_the_results": {"notes": ["Through its 12 Cl, Tl1 shares faces with 6 Tl and 8 V, and corners with 12 Tl. Through its 10 Cl, Tl2 shares faces with 7 Tl and 4 V, edges with 4 Tl, and corners with 8 Tl and 2 V. Through its 6 Cl, V shares faces with 8 Tl, and corners with 2 Tl and 5 V (V–Cl–V 177 to 180°).", "The crystal's strongest bonds, judged by their lengths, formed layers before its relaxation, and now form a three-dimensional network. A bond that joins them, Tl–Cl, has shortened from 4.03 to 3.65 Å.", "Occupations of the d shells' natural orbitals, out of 1 for each spin, with U = 1 eV on V: V, majority 0.99 × 3, 0.17, 0.15 and minority 0.13, 0.12, 0.04 × 3."]}, "run_times": {"relaxation_and_ground_state": ["The learned potential PET-OMat, first guess at the structure, which DFT may not use (12 atoms): 13 s on 4 vCPUs (AMD EPYC).", "Our DFT code, r²SCAN+U+rVV10 single point, 12 runs (spin-polarised): from 12 s (24 atoms, 16 k-points, light settings) to 34 s (12 atoms, 48 k-points, light settings) on 4 vCPUs (Intel Xeon), summing to 3.9 min.", "Our DFT code, r²SCAN+U+rVV10 single point, 4 runs (24 atoms, spin-polarised, light settings): from 7 s to 20 s (both of those: 18 k-points) on 16 vCPUs (Intel Xeon), summing to 47 s.", "Our DFT code, r²SCAN+U+rVV10 relaxation, 4 runs (spin-polarised): from 11 s (12 atoms, 128 k-points, 2 steps) to 40 s (24 atoms, 72 k-points, 2 steps) on 16 vCPUs, summing to 75 s.", "Our DFT code, r²SCAN+U+rVV10 single point (12 atoms, 20 k-points, light settings): 15 s on 4 vCPUs (Intel Xeon).", "Our DFT code, r²SCAN+U+rVV10 single point with band energies, 5 runs (24 atoms, spin-polarised): from 17 s (12 k-points, bands at 12 k-points) to 43 s (72 k-points, bands at 54 k-points) on 16 vCPUs, summing to 2.1 min.", "Our DFT code, r²SCAN+U+rVV10+SOC single point with band energies, 2 runs (24 atoms, 12 k-points): 45 s (bands at 12 k-points) and 86 s (with a search for the band edges over many further k-points) on 16 vCPUs (Intel Xeon).", "Together these used 2.0 vCPU-hours."]}}